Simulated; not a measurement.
{"formula": "Mn3Ni12Cu", "space_group": "P4/mmm", "property": "Bader charges", "method": {"name": "r²SCAN, with Bader's analysis of the density", "program": "our DFT code", "known_error": "In our tests on over 100 crystals, our DFT code's and VASP's mean charges of an element differed by 0.01 e in the median, and by about 0.3 e at most, in perchlorates, where our DFT code's match a calculation with all the electrons."}, "notes": ["Sites are numbered by element in the order of the structure's list, and are given only where an element's atoms differ by 0.05 e or more.", "A Bader charge is not an oxidation state: in a salt it's usually smaller, and in an alloy it also counts how the atoms share the space.", "Our own script averages the atoms' charges, and gives any maximum of the density on a bond between two like atoms of a non-metal or metalloid to those atoms.", "Electrons between the atoms, as in an electride, count as an atom's unless the density has a maximum there.", "The remaining notes are on the crystal's structure and ground state.", "r²SCAN can give a metal moments that are too large, or that the real one lacks, and can choose the wrong order."], "structure": {"cell": {"a": 3.533, "c": 14.152}, "sites": [["Mn", "1a", 0, 0, 0], ["Mn", "2g", 0, 0, 0.2515], ["Ni", "1c", 0.5, 0.5, 0], ["Ni", "1d", 0.5, 0.5, 0.5], ["Ni", "2h", 0.5, 0.5, 0.2521], ["Ni", "4i", 0, 0.5, 0.1259], ["Ni", "4i", 0, 0.5, 0.3775], ["Cu", "1b", 0, 0, 0.5]], "relaxed_in": "r²SCAN", "starting_structure": "a calculated one from the Alexandria database"}, "values": {"mean_charges_e": {"Mn": 0.68, "Ni": -0.17, "Cu": 0.03}, "charges_of_unlike_sites_e": {"Ni1": -0.23, "Ni2": -0.03, "Ni3": -0.21, "Ni4": -0.22, "Ni5": -0.12}, "mean_basin_volumes_Å3": {"Mn": 10.0, "Ni": 11.3, "Cu": 10.6}}, "ground_state": {"method": "r²SCAN", "program": "our DFT code", "energy_above_hull_meV_per_atom": 17, "magnetic_order": "ferromagnetic"}, "run_times": {"this_property": ["Our DFT code, r²SCAN single point with Bader charges (16 atoms, 1,176 k-points, spin-polarised): 94 s on 16 vCPUs (AMD EPYC)."]}}